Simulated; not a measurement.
{"formula": "Tm6Co30P19", "space_group": "P-6", "property": "orbital make-up of the electronic states", "method": {"name": "r²SCAN, with Löwdin's projections of the states", "program": "our DFT code", "known_error": "In our tests on 61 crystals, our DFT code and VASP agreed within 0.05 eV on a centre and 1 point on a share nine times in ten, but another choice of orbitals often changes a share by 10 to 60% of itself, and typically moves a centre by 0.1 eV, or by 0.3 for an early metal's d and 0.7 for a metal's p."}, "notes": ["Our DFT code projects the states on free atoms' orbitals, made orthogonal by Löwdin's method, and our own script averages over energy, so counts and shares are approximate.", "A shell's centre is the mean energy of the middle 80% of its filled states, over all its element's atoms, and its marks are the means around their 10% and 90% points. Its count includes its share of the bonds, so a formally empty shell has one too.", "Energies are from the Fermi level, and states are counted down to −12 eV, or −17 for Tm 5d and P 3p. A shell may have gaps between its marks, so its centre is a mean and needn't be a level. Weight in a distant band can pull a mark far out, and the centre too.", "Densities of states are of both spins, and are converged to about 5%, except beside narrow peaks and in dips. Those at the Fermi level are averaged over about 0.1 eV, so beside a steep edge they take in its tail.", "The rest of the states lies in shells that aren't named, such as most elements' outer s, or in no orbital, as between the atoms. Most metals' empty p shells aren't projected on, so their neighbours' counts and shares take in part of that weight.", "The d shell of Tm is wide enough to take in part of the neighbours' states, so its weight in the filled states and at the Fermi level can be too high.", "The remaining notes are on the crystal's structure and ground state.", "Tm is calculated as trivalent, with its 4f electrons held in the core, so their moment and levels are left out. Its PAW file is pslibrary's, regenerated with an added f projector that was set by agreement with VASP.", "r²SCAN puts the magnetic metals Cr, Fe and Co too low in energy beside many of their compounds, so one that has been made can seem unstable, most of all where that element is among its competing phases.", "r²SCAN can give a metal moments that are too large, or that the real one lacks, and can choose the wrong order."], "caution": "The crystal's structure or ground state is in some doubt; see the notes after the results.", "structure": {"cell": {"a": 14.493, "c": 3.558}, "sites": [["Tm", "3j", 0.0963, 0.3925, 0], ["Tm", "3k", 0.3913, 0.2954, 0.5], ["Co", "3j", 0.028, 0.157, 0], ["Co", "3j", 0.0458, 0.7747, 0], ["Co", "3j", 0.2253, 0.6525, 0], ["Co", "3j", 0.4176, 0.1518, 0], ["Co", "3j", 0.5369, 0.463, 0], ["Co", "3k", 0.0745, 0.5375, 0.5], ["Co", "3k", 0.1354, 0.1114, 0.5], ["Co", "3k", 0.1513, 0.7349, 0.5], ["Co", "3k", 0.2739, 0.0499, 0.5], ["Co", "3k", 0.5735, 0.2249, 0.5], ["P", "1a", 0, 0, 0], ["P", "3j", 0.0616, 0.6297, 0], ["P", "3j", 0.2582, 0.1368, 0], ["P", "3j", 0.5473, 0.3175, 0], ["P", "3k", 0.1209, 0.2571, 0.5], ["P", "3k", 0.2303, 0.5474, 0.5], ["P", "3k", 0.4329, 0.0617, 0.5]], "relaxed_in": "r²SCAN", "starting_structure": "a calculated one from the Materials Project"}, "values": {"filled_shells": {"Tm 5d": {"electrons_per_atom": 2.5, "centre_eV": null, "lower_mark_eV": null, "upper_mark_eV": -0.8}, "Co 3d": {"electrons_per_atom": 7.9, "centre_eV": -2.24, "lower_mark_eV": -4.8, "upper_mark_eV": -0.8}, "P 3p": {"electrons_per_atom": 3.7, "centre_eV": -5.44, "lower_mark_eV": -7.4, "upper_mark_eV": -2.5}}, "states_at_the_fermi_level_per_eV_per_atom": 0.33, "mean_states_per_eV_per_atom_in_ranges_from_the_fermi_level": {"−1.5 to 0 eV": 1.05, "−0.3 to 0 eV": 0.44, "0 to 0.3 eV": 0.3, "0 to 1.5 eV": 0.51}, "shares_at_the_fermi_level_percent": {"Co 3d": 72, "P 3p": 13, "Tm 5d": 8, "the rest": 6}, "states_at_the_fermi_level_per_eV_per_atom_of_its_element": {"Tm 5d": 0.25, "Co 3d": 0.44, "P 3p": 0.13}}, "ground_state": {"method": "r²SCAN", "program": "our DFT code", "energy_above_hull_meV_per_atom": 7, "magnetic_order_without_4f_moments": "ferrimagnetic", "kind_of_order_is_decided_in_this_method": false}, "notes_on_the_results": {"notes": ["Part of Tm 5d lies far down, among the s bands, which pull its lower mark down to −10.7 eV, and can pull its centre too, which comes out at −3.93 eV, so neither is given as a value.", "Within 1.5 eV of the Fermi level the density of states, per eV and atom and averaged over about 0.1 eV, is highest (1.89) at −1.45 eV. Within 1.5 eV of the Fermi level it is lowest (0.28) at +0.15 eV.", "The remaining notes are on the crystal's structure and ground state.", "The magnetic order is undecided, since the lowest states are too close to rank with confidence.", "In its magnetic order, a distortion shifts atoms by up to 0.01 Å, which is averaged out in the structure that is given."]}, "run_times": {"this_property": ["Our DFT code, r²SCAN single point with density of states (55 atoms, 90 k-points, 648-point k-mesh for the density of states, spin-polarised): 37 min on 16 vCPUs (AMD EPYC)."]}}